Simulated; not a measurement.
{"formula": "Sc4MgAu5", "space_group": "P4/mmm", "property": "electric field gradients and quadrupole couplings", "method": {"name": "r²SCAN", "program": "dft", "known_error": "These runs use's own PAW data, which differ from the ground state's."}, "notes": ["The gradients are for atoms at rest. Vzz is the tensor's principal value of largest size. A coupling is the size of eQVzz/h, for the isotope's tabulated quadrupole moment Q (Stone, IAEA, INDC(NDS)-0833, 2021). A site's number counts its element's sites in the structure's order.", "Spin–orbit coupling is left out, which can move the gradients at and beside Au. In our tests it moved some heavy elements' by next to nothing, and Bi's in Bi₂Se₃ by over half."], "caution": "Some of these results are doubtful; see the notes after them.", "structure": {"cell": {"a": 3.363, "c": 16.853}, "sites": [["Sc", "2g", 0, 0, 0.1952], ["Sc", "2g", 0, 0, 0.3989], ["Mg", "1a", 0, 0, 0], ["Au", "1d", 0.5, 0.5, 0.5], ["Au", "2h", 0.5, 0.5, 0.0993], ["Au", "2h", 0.5, 0.5, 0.2985]], "relaxed_in": "r²SCAN", "starting_structure": "a calculated one from the Alexandria database"}, "values": {"sites": {"Sc1": {"Vzz_1e21_V_per_m2": -0.22, "asymmetry": 0.0, "isotope": "45Sc", "quadrupole_coupling_size_MHz": 1.16, "highest_NQR_line_MHz": 0.249}, "Sc2": {"Vzz_1e21_V_per_m2": null}, "Mg": {"Vzz_1e21_V_per_m2": -0.33, "asymmetry": 0.0, "isotope": "25Mg", "quadrupole_coupling_size_MHz": 1.58, "highest_NQR_line_MHz": 0.474}, "Au1": {"Vzz_1e21_V_per_m2": -0.66, "asymmetry": 0.0, "Vzz_axis": "along c", "isotope": "197Au", "quadrupole_coupling_size_MHz": 8.7, "highest_NQR_line_MHz": 4.35}, "Au2": {"Vzz_1e21_V_per_m2": -2.17, "asymmetry": 0.0, "Vzz_axis": "along c", "isotope": "197Au", "quadrupole_coupling_size_MHz": 28.7, "highest_NQR_line_MHz": 14.4}, "Au3": {"Vzz_1e21_V_per_m2": 1.1, "asymmetry": 0.0, "Vzz_axis": "along c", "isotope": "197Au", "quadrupole_coupling_size_MHz": 14.6, "highest_NQR_line_MHz": 7.3}}}, "ground_state": {"method": "r²SCAN", "program": "dft", "energy_above_hull_meV_per_atom": 17, "magnetic_order": "none"}, "notes_on_the_results": {"notes": ["In 10²¹ V/m², Vzz comes out as −0.11 (asymmetry 0.00) at Sc2. That isn't given as a value, since it changes much with the k-points.", "At Au1, a coarser mesh of k-points changes the gradient by 24%.", "At Au3, a coarser mesh of k-points changes the gradient by 15%.", "By Löwdin's projections in the DFT code, Au1's d orbitals hold 9.60 electrons, and dxy + dx²−y² − (dxz + dyz)/2 − dz² is 0.00, with z along the axis of Vzz; Au2's d orbitals hold 9.69 electrons, and dxy + dx²−y² − (dxz + dyz)/2 − dz² is −0.01, with z along the axis of Vzz; Au3's d orbitals hold 9.61 electrons, and dxy + dx²−y² − (dxz + dyz)/2 − dz² is 0.00, with z along the axis of Vzz. These counts move charge from anions to cations, so they compare only between sites with like neighbours, and to about 0.03 electron. A positive imbalance makes Vzz more positive, but uneven p orbitals, which aren't counted, often outweigh it.", "The gradient at Au1, Au2 and Au3 is less sure than the known error says. Those of linear gold(I) were 11 to 38% too small, and those of square-planar gold(III) up to 1.9 mm/s off, most of all where the measured one is near zero.", "At Sc1 and Mg, a coarser mesh of k-points may change the gradient by up to a quarter, or by 0.04 × 10²¹ V/m² where it is small."]}, "run_times": {"this_property": ["r²SCAN single point with electric field gradients (10 atoms, 2,166 k-points): 2.2 min on 4 vCPUs (Intel Xeon).", "r²SCAN single point with electric field gradients on a coarser k-mesh as a check (10 atoms, 968 k-points): 84 s on 4 vCPUs (Intel Xeon).", "r²SCAN single point (10 atoms, 484 k-points): 21 s on 4 vCPUs (AMD EPYC).", "Together these used 16 vCPU-minutes."]}}